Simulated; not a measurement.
{"formula": "BaSr2O3", "space_group": "P-3m1", "property": "point defect", "of": {"defect": "Gd on Sr's site"}, "method": {"name": "r²SCAN supercell at one k-point, searched from several starting structures in PBEsol, relaxed in VASP, given its energies by single points in our DFT code, corrected for its size, and set against HSE06's band edges, with the 4f electrons of Gd held in the core, as many as Gd³⁺ has, but only in VASP", "program": "VASP 6.6.1 for the supercells' structures, with our DFT code for their energies, our DFT code for the band edges and the permittivity, and pydefect 0.10.1 for the correction", "known_error": "This sort of defect wasn't checked systematically, but donors' levels deeper than 0.1 eV were 0.4 eV from measured ones on average, and anion vacancies' 0.6 eV; any level at which the 4f shell of Gd gains or loses an electron is missing, and so is any charge that needs one; formation energies were 0.5 eV off for Schottky and Frenkel pairs, nearly all in halides, and a like calculation of neutral oxygen vacancies was 0.8 eV off. All those tests but the oxygen vacancies' had VASP's energies for the supercells, and not our DFT code's. The cells weren't relaxed again in our DFT code, which would usually change the energies only slightly."}, "notes": ["Charges from +1 to −1 were calculated, in a supercell of 54 atoms whose images lie 11.2 Å apart. There, at one mean-value k-point, away from Γ, VASP relaxed ten defect structures with PBEsol, and then, with r²SCAN, the best at each charge that the defect held. A relaxation stops, often at its first step in the second functional, once it is predicted to gain under 4 meV more in the first or 8 meV in the second, and that gain is counted. One that runs out of steps may have up to 50 meV left. The size correction (after Kumagai and Oba) uses a static permittivity of 23 to 25 by axis.", "The remaining notes are on the crystal's structure and ground state.", "The gap in r²SCAN is typically 20 to 30% too narrow, by our tests."], "caution": "Some of these results are doubtful; see the notes after them.", "structure": {"cell": {"a": 3.731, "c": 9.195}, "sites": [["Ba", "1a", 0, 0, 0], ["Sr", "2d", "1/3", "2/3", 0.3404], ["O", "1b", 0, 0, 0.5], ["O", "2d", "1/3", "2/3", 0.8189]], "relaxed_in": "r²SCAN", "starting_structure": "a calculated one from the Open Quantum Materials Database"}, "values": {"host_band_gap_eV": 4.16, "stable_charges": [1, 0], "further_charges_may_be_stable": true, "transition_levels": [{"charges": "+1/0", "above_valence_band_eV": 4.14, "below_conduction_band_eV": 0.01, "kind": "shallow donor"}], "formation_energy_with_fermi_level_at_valence_band_top_eV": {"+1": -3.66, "0": 0.49}, "formation_energy_with_fermi_level_in_mid_gap_eV": -1.58, "growth_for_these_energies": {"favours_the_defect": "most", "chemical_potentials_from_elements_at_0_K_eV": {"Gd": -1.23, "Sr": -0.49}, "in_equilibrium_with": ["the phases into which the crystal would decompose, in its place", "solid BaO from the Materials Project", "solid SrO from the Materials Project", "solid Ba₂O from our own calculations", "solid BaGd₂O₄ from the Materials Project"]}}, "ground_state": {"method": "r²SCAN", "program": "our DFT code", "energy_above_hull_meV_per_atom": 20, "magnetic_order": "none"}, "notes_on_the_results": {"notes": ["Aligned by the mean electrostatic potential, HSE06's valence-band top lies 0.74 eV below r²SCAN's, and its conduction-band bottom 0.32 eV above r²SCAN's, whose gap is 3.09 eV with the supercell's settings. Unless it is said below, a deep level stays put while those edges move, so its depth changes by that edge's shift.", "The formation energies and levels are from single points in our DFT code with r²SCAN, at the same k-point, on the structures that VASP relaxed: the perfect cell's and the defect's at a charge of +1. The elements' energies are our DFT code's too, as the chemical potentials are. The structures, the spins, the orbitals that decide which states count and the band masses are VASP's. So are r²SCAN's own gap and band edges above. In our DFT code, Gd's seven 4f electrons are in the valence, with their spins parallel to any others.", "The level (+1/0) is shallow: no deeper state of its electron was found by a search that began in PBEsol, and a hydrogen-like model with a calculated band mass of 0.53 free-electron masses binds it by roughly 0.012 eV.", "At a charge of +1, it has 6 O at 2.37 to 2.41 Å, where Sr had 6 O at 2.61 Å.", "These energies put the crystal 20 meV per atom above its competing phases of other formulas, which is within the functional's error, so it is taken as level with them, which narrows the chemical potentials' range or fixes them.", "In VASP the 4f electrons of Gd are held in the core, so any band edge, level or trapping that they would bring is left out. At a charge of −1 the extra electrons spread widely from each of the search's usual starting structures that settled in PBEsol, whose conduction band lies too low. So four distorted starting structures were relaxed again at a k-point where that band lies 0.46 eV higher. None gave a settled structure with those electrons localised in the gap. A DX centre isn't ruled out.", "O₂ is taken as no richer than at 1000 K and 1 bar, and all else is at 0 K. With the Fermi level less than 3.66 eV above the valence-band top its energy is below zero, so it would form until it had pushed the Fermi level back.", "Only the nearest neighbours are listed, so longer bonds may be left out. HSE06 often makes so wide a gap too narrow, by a few tenths of an eV or, in the widest, by over 2 eV, so levels may lie further from one edge or both than is given, and one just inside the true gap may be missed. The edges' error also passes into the formation energies of charged states, and of those with a shallow or localised carrier."]}, "run_times": {"this_property": ["Our DFT code, r²SCAN single point, 3 runs: from 3 s (6 atoms, 72 k-points) to 43 s (54 atoms, 1 k-point, spin-polarised, charged cell) on 4 vCPUs (Intel Xeon), summing to 62 s.", "Our DFT code, HSE06 single point with band energies (6 atoms, 50 k-points, bands at 1 k-point): 14 s on 16 vCPUs (AMD EPYC).", "Our DFT code, r²SCAN single point with band energies (6 atoms, 243 k-points, bands at 4 k-points): 5 s on 4 vCPUs (Intel Xeon 6975P-C).", "Our DFT code, r²SCAN DFPT Γ-point phonons, permittivity and Born charges with their ground state (6 atoms, 72 k-points, further k-points of its own for the field's response): 23 s on 4 vCPUs (Intel Xeon Platinum 8488C).", "pydefect, finite-size charge corrections, 9 runs: 2 s each on 4 vCPUs (AMD EPYC), summing to 18 s.", "Its runs, timed or not, include those on the perfect crystal, and any on an element, but not those behind its hull of competing phases."]}}